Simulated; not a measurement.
{"material": "amorphous Ga₀.₇Si₀.₃O₁.₆₅ on GaN", "family": "amorphous insulators on GaN and silicon carbide", "design": {"channel": "GaN", "host": "Ga", "guest": "Si", "share": 0.3, "nitrogen": 0}, "what": "one periodic stack of amorphous Ga₀.₇Si₀.₃O₁.₆₅ and GaN(0001), with two interfaces", "formula": "Ga154H18N120O88Si14", "method": "Quenched from the melt with the learned potential PET-MAD, and partly relaxed in r²SCAN with the channel's inner planes held. The barriers use this stack's line-up, HSE06 edges for the channel, and dielectric-dependent PBE0 edges for the vibrating glass. The channel is two mirrored halves, whose backs are capped with hydrogen and face each other across a gap.", "check_against_measurements": {"summary": "Barriers for holes were compared with 18 photoemission values from three groups, mostly of simple oxides on GaN. A change of insulator within one group's values was 0.63 eV off, against 1.03 eV for predicting no change, but among the metal oxides alone it was hardly better than predicting no change. Barriers for electrons failed the same check (1.6 eV off, no better than no change), and oxynitrides, the interface's own dipole and the other properties are unchecked.", "properties": {"barrier for holes": {"bar": "missed, with an error in a change of 0.63 eV, where 0.5 was allowed and predicting no change gives 1.03", "least_change_taken_as_resolved": "0.65 eV"}}, "failed": {"barrier for electrons": "an error in a change of 1.63 eV, against a bar of 0.50 and 1.60 for predicting no change"}}, "known_limit": "Against 12 measured cases on GaN and SiC, ten of this method's conduction edges were within about 0.8 eV, as often high as low. MgO's was about 3 eV too low, and that of an oxide of Al and Ti 1.5 eV too high. So a change in the barrier for electrons between insulators was no better than predicting none.", "caveats": ["By our own rule, a cell is partly crystallised if its cations' strongest Bragg peak is over half a perfect crystal's. Glassy ones have 0.15 to 0.4 of it, and some lie between.", "The hybrid's gaps of these glasses can miss those of real films by about 2 eV either way. Silica's is 9.9 eV against a measured 8.9 (Afanas'ev and Stesmans, 2000), and MgO's barriers on GaN are 2.3 eV for holes and 0.1 for electrons, against a measured 1.2 and 2.8 (Supardan and colleagues, 2019)."], "against_photoemission": "This very pair wasn't compared. In the check's Ga₂O₃ on GaN, the insulator's conduction edge over the channel's valence edge is 0.38 eV below one group's measured value, and the barrier for holes is within 0.1 eV of one group's measured value. This design may miss by another amount.", "quench_ps": 14.4, "partly_crystallised": false, "strongest_bragg_peak_of_the_cations": 0.241, "barriers_ev": {"electrons": 1.508, "holes": 1.369}, "r2scan_gap_at_one_k_point_ev": 1.656, "largest_force_left_ev_angstrom": 0.041, "structure_from_learned_potential": {"lattice_angstrom": [[9.567, 5.524, 0.0], [-9.567, 5.524, 0.0], [0.0, 0.0, 47.991]], "sites_fractional": [["Ga", 0.9988, 0.4986, 0.5837], ["Ga", 0.1646, 0.8347, 0.5857], ["Ga", 0.9974, 0.9967, 0.5822], ["Ga", 0.1616, 0.3345, 0.585], ["Ga", 0.3271, 0.6599, 0.5848], ["Ga", 0.33, 0.1688, 0.582], ["Ga", 0.4967, 0.4992, 0.5854], ["Ga", 0.6666, 0.8321, 0.5866], ["Ga", 0.497, 0.9978, 0.5843], ["Ga", 0.6646, 0.3341, 0.5847], ["Ga", 0.8323, 0.6632, 0.584], ["Ga", 0.8319, 0.1684, 0.5849], ["N", 0.1643, 0.6689, 0.5715], ["N", 0.3317, 0.9998, 0.5716], ["N", 0.1626, 0.1676, 0.5703], ["N", 0.3302, 0.4958, 0.5709], ["N", 0.4975, 0.8289, 0.5725], ["N", 0.4994, 0.3347, 0.5708], ["N", 0.6662, 0.6673, 0.5723], ["N", 0.8296, 0.9993, 0.5717], ["N", 0.663, 0.1657, 0.5716], ["N", 0.8306, 0.4975, 0.5707], ["N", 0.9982, 0.8296, 0.5705], ["N", 0.9967, 0.3318, 0.5705], ["Ga", 0.1664, 0.6671, 0.5308], ["Ga", 0.3328, 0.9994, 0.5306], ["Ga", 0.1661, 0.1676, 0.5301], ["Ga", 0.3329, 0.4989, 0.5307], ["Ga", 0.4998, 0.8322, 0.5312], ["Ga", 0.5007, 0.3343, 0.5305], ["Ga", 0.6666, 0.667, 0.5311], ["Ga", 0.8323, 0.9999, 0.5308], ["Ga", 0.6664, 0.1669, 0.5308], ["Ga", 0.833, 0.4995, 0.5304], ["Ga", 0.0002, 0.8324, 0.5303], ["Ga", 0.9998, 0.3329, 0.5304], ["N", 0.0, 0.5, 0.5172], ["N", 0.1667, 0.8333, 0.5172], ["N", 0.0, 0.0, 0.5172], ["N", 0.1667, 0.3333, 0.5172], ["N", 0.3333, 0.6667, 0.5172], ["N", 0.3333, 0.1667, 0.5172], ["N", 0.5, 0.5, 0.5172], ["N", 0.6667, 0.8333, 0.5172], ["N", 0.5, 0.0, 0.5172], ["N", 0.6667, 0.3333, 0.5172], ["N", 0.8333, 0.6667, 0.5172], ["N", 0.8333, 0.1667, 0.5172], ["Ga", 0.0, 0.5, 0.4764], ["Ga", 0.1667, 0.8333, 0.4764], ["Ga", 0.0, 0.0, 0.4764], ["Ga", 0.1667, 0.3333, 0.4764], ["Ga", 0.3333, 0.6667, 0.4764], ["Ga", 0.3333, 0.1667, 0.4764], ["Ga", 0.5, 0.5, 0.4764], ["Ga", 0.6667, 0.8333, 0.4764], ["Ga", 0.5, 0.0, 0.4764], ["Ga", 0.6667, 0.3333, 0.4764], ["Ga", 0.8333, 0.6667, 0.4764], ["Ga", 0.8333, 0.1667, 0.4764], ["N", 0.1667, 0.6667, 0.4631], ["N", 0.3333, 1.0, 0.4631], ["N", 0.1667, 0.1667, 0.4631], ["N", 0.3333, 0.5, 0.4631], ["N", 0.5, 0.8333, 0.4631], ["N", 0.5, 0.3333, 0.4631], ["N", 0.6667, 0.6667, 0.4631], ["N", 0.8333, 1.0, 0.4631], ["N", 0.6667, 0.1667, 0.4631], ["N", 0.8333, 0.5, 0.4631], ["N", 0.0, 0.8333, 0.4631], ["N", 1.0, 0.3333, 0.4631], ["Ga", 0.1667, 0.6667, 0.4223], ["Ga", 0.3333, 1.0, 0.4223], ["Ga", 0.1667, 0.1667, 0.4223], ["Ga", 0.3333, 0.5, 0.4223], ["Ga", 0.5, 0.8333, 0.4223], ["Ga", 0.5, 0.3333, 0.4223], ["Ga", 0.6667, 0.6667, 0.4223], ["Ga", 0.8333, 1.0, 0.4223], ["Ga", 0.6667, 0.1667, 0.4223], ["Ga", 0.8333, 0.5, 0.4223], ["Ga", 0.0, 0.8333, 0.4223], ["Ga", 1.0, 0.3333, 0.4223], ["N", 0.0, 0.5, 0.409], ["N", 0.1667, 0.8333, 0.409], ["N", 0.0, 0.0, 0.409], ["N", 0.1667, 0.3333, 0.409], ["N", 0.3333, 0.6667, 0.409], ["N", 0.3333, 0.1667, 0.409], ["N", 0.5, 0.5, 0.409], ["N", 0.6667, 0.8333, 0.409], ["N", 0.5, 0.0, 0.409], ["N", 0.6667, 0.3333, 0.409], ["N", 0.8333, 0.6667, 0.409], ["N", 0.8333, 0.1667, 0.409], ["Ga", 0.0, 0.5, 0.3682], ["Ga", 0.1667, 0.8333, 0.3682], ["Ga", 0.0, 0.0, 0.3682], ["Ga", 0.1667, 0.3333, 0.3682], ["Ga", 0.3333, 0.6667, 0.3682], ["Ga", 0.3333, 0.1667, 0.3682], ["Ga", 0.5, 0.5, 0.3682], ["Ga", 0.6667, 0.8333, 0.3682], ["Ga", 0.5, 0.0, 0.3682], ["Ga", 0.6667, 0.3333, 0.3682], ["Ga", 0.8333, 0.6667, 0.3682], ["Ga", 0.8333, 0.1667, 0.3682], ["N", 0.1667, 0.6667, 0.3548], ["N", 0.3333, 1.0, 0.3548], ["N", 0.1667, 0.1667, 0.3548], ["N", 0.3333, 0.5, 0.3548], ["N", 0.5, 0.8333, 0.3548], ["N", 0.5, 0.3333, 0.3548], ["N", 0.6667, 0.6667, 0.3548], ["N", 0.8333, 1.0, 0.3548], ["N", 0.6667, 0.1667, 0.3548], ["N", 0.8333, 0.5, 0.3548], ["N", 0.0, 0.8333, 0.3548], ["N", 1.0, 0.3333, 0.3548], ["H", 0.3333, 1.0, 0.3336], ["H", 0.1667, 0.1667, 0.3336], ["H", 0.3333, 0.5, 0.3336], ["H", 0.5, 0.8333, 0.3336], ["H", 0.6667, 0.6667, 0.3336], ["H", 0.6667, 0.1667, 0.3336], ["H", 0.8333, 0.5, 0.3336], ["H", 0.0, 0.8333, 0.3336], ["H", 1.0, 0.3333, 0.3336], ["Ga", 0.0091, 0.5027, 0.9999], ["Ga", 0.1737, 0.8294, 0.9997], ["Ga", 0.0034, 0.9985, 0.0016], ["Ga", 0.1708, 0.3397, 0.0015], ["Ga", 0.342, 0.6675, 0.9968], ["Ga", 0.3314, 0.1654, 0.0001], ["Ga", 0.503, 0.4977, 0.0002], ["Ga", 0.6756, 0.8344, 0.0003], ["Ga", 0.5033, 0.0057, 0.0018], ["Ga", 0.6698, 0.3338, 0.0021], ["Ga", 0.8365, 0.6667, 0.0034], ["Ga", 0.8334, 0.1667, 0.0004], ["N", 0.1765, 0.6654, 0.0133], ["N", 0.3339, 0.0, 0.0139], ["N", 0.1667, 0.169, 0.0133], ["N", 0.3424, 0.5059, 0.0139], ["N", 0.5078, 0.8375, 0.0115], ["N", 0.5004, 0.3287, 0.0135], ["N", 0.669, 0.6664, 0.0143], ["N", 0.8378, 0.0014, 0.0135], ["N", 0.6695, 0.1687, 0.0151], ["N", 0.8379, 0.5002, 0.0137], ["N", 0.0076, 0.8329, 0.0138], ["N", 0.9984, 0.3328, 0.0136], ["Ga", 0.1687, 0.6665, 0.0538], ["Ga", 0.3331, 1.0, 0.0543], ["Ga", 0.1669, 0.1675, 0.0543], ["Ga", 0.3351, 0.502, 0.054], ["Ga", 0.5004, 0.833, 0.0533], ["Ga", 0.4997, 0.3325, 0.0542], ["Ga", 0.666, 0.6663, 0.0546], ["Ga", 0.8336, 0.0003, 0.0543], ["Ga", 0.6671, 0.1668, 0.055], ["Ga", 0.8343, 0.4996, 0.0545], ["Ga", 0.0019, 0.8336, 0.0545], ["Ga", 0.9994, 0.3333, 0.0541], ["N", 0.0, 0.5, 0.0675], ["N", 0.1667, 0.8333, 0.0675], ["N", 0.0, 0.0, 0.0675], ["N", 0.1667, 0.3333, 0.0675], ["N", 0.3333, 0.6667, 0.0675], ["N", 0.3333, 0.1667, 0.0675], ["N", 0.5, 0.5, 0.0675], ["N", 0.6667, 0.8333, 0.0675], ["N", 0.5, 0.0, 0.0675], ["N", 0.6667, 0.3333, 0.0675], ["N", 0.8333, 0.6667, 0.0675], ["N", 0.8333, 0.1667, 0.0675], ["Ga", 0.0, 0.5, 0.1082], ["Ga", 0.1667, 0.8333, 0.1082], ["Ga", 0.0, 0.0, 0.1082], ["Ga", 0.1667, 0.3333, 0.1082], ["Ga", 0.3333, 0.6667, 0.1082], ["Ga", 0.3333, 0.1667, 0.1082], ["Ga", 0.5, 0.5, 0.1082], ["Ga", 0.6667, 0.8333, 0.1082], ["Ga", 0.5, 0.0, 0.1082], ["Ga", 0.6667, 0.3333, 0.1082], ["Ga", 0.8333, 0.6667, 0.1082], ["Ga", 0.8333, 0.1667, 0.1082], ["N", 0.1667, 0.6667, 0.1216], ["N", 0.3333, 1.0, 0.1216], ["N", 0.1667, 0.1667, 0.1216], ["N", 0.3333, 0.5, 0.1216], ["N", 0.5, 0.8333, 0.1216], ["N", 0.5, 0.3333, 0.1216], ["N", 0.6667, 0.6667, 0.1216], ["N", 0.8333, 1.0, 0.1216], ["N", 0.6667, 0.1667, 0.1216], ["N", 0.8333, 0.5, 0.1216], ["N", 0.0, 0.8333, 0.1216], ["N", 1.0, 0.3333, 0.1216], ["Ga", 0.1667, 0.6667, 0.1624], ["Ga", 0.3333, 1.0, 0.1624], ["Ga", 0.1667, 0.1667, 0.1624], ["Ga", 0.3333, 0.5, 0.1624], ["Ga", 0.5, 0.8333, 0.1624], ["Ga", 0.5, 0.3333, 0.1624], ["Ga", 0.6667, 0.6667, 0.1624], ["Ga", 0.8333, 1.0, 0.1624], ["Ga", 0.6667, 0.1667, 0.1624], ["Ga", 0.8333, 0.5, 0.1624], ["Ga", 0.0, 0.8333, 0.1624], ["Ga", 1.0, 0.3333, 0.1624], ["N", 0.0, 0.5, 0.1757], ["N", 0.1667, 0.8333, 0.1757], ["N", 0.0, 0.0, 0.1757], ["N", 0.1667, 0.3333, 0.1757], ["N", 0.3333, 0.6667, 0.1757], ["N", 0.3333, 0.1667, 0.1757], ["N", 0.5, 0.5, 0.1757], ["N", 0.6667, 0.8333, 0.1757], ["N", 0.5, 0.0, 0.1757], ["N", 0.6667, 0.3333, 0.1757], ["N", 0.8333, 0.6667, 0.1757], ["N", 0.8333, 0.1667, 0.1757], ["Ga", 0.0, 0.5, 0.2165], ["Ga", 0.1667, 0.8333, 0.2165], ["Ga", 0.0, 0.0, 0.2165], ["Ga", 0.1667, 0.3333, 0.2165], ["Ga", 0.3333, 0.6667, 0.2165], ["Ga", 0.3333, 0.1667, 0.2165], ["Ga", 0.5, 0.5, 0.2165], ["Ga", 0.6667, 0.8333, 0.2165], ["Ga", 0.5, 0.0, 0.2165], ["Ga", 0.6667, 0.3333, 0.2165], ["Ga", 0.8333, 0.6667, 0.2165], ["Ga", 0.8333, 0.1667, 0.2165], ["N", 0.1667, 0.6667, 0.2298], ["N", 0.3333, 1.0, 0.2298], ["N", 0.1667, 0.1667, 0.2298], ["N", 0.3333, 0.5, 0.2298], ["N", 0.5, 0.8333, 0.2298], ["N", 0.5, 0.3333, 0.2298], ["N", 0.6667, 0.6667, 0.2298], ["N", 0.8333, 1.0, 0.2298], ["N", 0.6667, 0.1667, 0.2298], ["N", 0.8333, 0.5, 0.2298], ["N", 0.0, 0.8333, 0.2298], ["N", 1.0, 0.3333, 0.2298], ["H", 0.3333, 1.0, 0.2511], ["H", 0.1667, 0.1667, 0.2511], ["H", 0.3333, 0.5, 0.2511], ["H", 0.5, 0.8333, 0.2511], ["H", 0.6667, 0.6667, 0.2511], ["H", 0.6667, 0.1667, 0.2511], ["H", 0.8333, 0.5, 0.2511], ["H", 0.0, 0.8333, 0.2511], ["H", 1.0, 0.3333, 0.2511], ["O", 0.6764, 0.3366, 0.862], ["O", 0.9814, 0.96, 0.9627], ["O", 0.9988, 0.753, 0.7213], ["Ga", 0.8885, 0.9756, 0.8067], ["Ga", 0.3015, 0.8057, 0.7351], ["O", 0.2844, 0.1278, 0.9627], ["O", 0.5123, 0.2475, 0.7627], ["O", 0.2312, 0.4926, 0.7389], ["O", 0.1405, 0.751, 0.9078], ["O", 0.7844, 0.1442, 0.9635], ["Si", 0.2223, 0.9142, 0.8924], ["Ga", 0.1966, 0.5345, 0.7742], ["O", 0.8585, 0.6611, 0.6224], ["O", 0.1129, 0.2932, 0.6229], ["Si", 0.8274, 0.9301, 0.7332], ["Ga", 0.695, 0.0106, 0.7737], ["Si", 0.1304, 0.2474, 0.7859], ["O", 0.3793, 0.5556, 0.6669], ["Si", 0.0433, 0.155, 0.6916], ["O", 0.7446, 0.3712, 0.8059], ["O", 0.6426, 0.1531, 0.7045], ["O", 0.2177, 0.8296, 0.9624], ["O", 0.5542, 0.6252, 0.9188], ["O", 0.6564, 0.9473, 0.6754], ["Si", 0.1821, 0.3795, 0.9337], ["Si", 0.6715, 0.1774, 0.9501], ["Ga", 0.1264, 0.4709, 0.7064], ["O", 0.9385, 0.3745, 0.7186], ["O", 0.9673, 0.04, 0.7165], ["O", 0.7569, 0.1991, 0.7675], ["Si", 0.0825, 0.7423, 0.695], ["Si", 0.6117, 0.9958, 0.705], ["Si", 0.2776, 0.6056, 0.6528], ["O", 0.1256, 0.488, 0.6674], ["Ga", 0.8506, 0.5063, 0.641], ["Ga", 0.3358, 0.8798, 0.7918], ["O", 0.5762, 0.0112, 0.8686], ["Ga", 0.9427, 0.7182, 0.8948], ["O", 0.8305, 0.3674, 0.6649], ["O", 0.0069, 0.4894, 0.7732], ["O", 0.6427, 0.6327, 0.6687], ["Ga", 0.0563, 0.8249, 0.83], ["O", 0.6752, 0.8573, 0.6257], ["O", 0.3233, 0.1912, 0.6203], ["Ga", 0.3305, 0.0008, 0.9453], ["O", 0.4966, 0.9893, 0.6235], ["O", 0.2023, 0.8994, 0.6854], ["Ga", 0.3294, 0.9124, 0.6476], ["O", 0.2707, 0.5957, 0.6197], ["O", 0.8626, 0.5344, 0.911], ["O", 0.7837, 0.6326, 0.8722], ["O", 0.3887, 0.9485, 0.9123], ["O", 0.1666, 0.504, 0.9199], ["O", 0.8258, 0.9421, 0.7681], ["O", 0.6047, 0.7513, 0.8493], ["Ga", 0.596, 0.4206, 0.7462], ["O", 0.7051, 0.8155, 0.9613], ["O", 0.712, 0.3381, 0.9622], ["O", 0.9455, 0.183, 0.6716], ["Ga", 0.1495, 0.1567, 0.634], ["Ga", 0.6101, 0.1992, 0.7865], ["O", 0.5134, 0.0717, 0.9643], ["Ga", 0.1307, 0.0969, 0.9379], ["O", 0.1543, 0.3039, 0.7061], ["Ga", 0.1824, 0.66, 0.9379], ["O", 0.9956, 0.6534, 0.8165], ["O", 0.4597, 0.3633, 0.6683], ["O", 0.062, 0.1251, 0.8092], ["Ga", 0.3237, 0.1204, 0.7542], ["O", 0.0775, 0.8457, 0.8698], ["Ga", 0.9288, 0.3206, 0.7548], ["O", 0.0128, 0.2234, 0.7632], ["O", 0.3709, 0.702, 0.9581], ["O", 0.6167, 0.4947, 0.8279], ["O", 0.3293, 0.7631, 0.6624], ["O", 0.8865, 0.8184, 0.9175], ["O", 0.5667, 0.3932, 0.9157], ["O", 0.6575, 0.3554, 0.6234], ["Ga", 0.773, 0.3356, 0.7004], ["O", 0.7698, 0.5622, 0.7637], ["O", 0.0702, 0.2129, 0.9281], ["Si", 0.8467, 0.8148, 0.949], ["Ga", 0.6623, 0.0116, 0.6386], ["Si", 0.6377, 0.3617, 0.8313], ["Ga", 0.2962, 0.3563, 0.7329], ["Ga", 0.8855, 0.5414, 0.7897], ["O", 0.4567, 0.8905, 0.7149], ["O", 0.4168, 0.0975, 0.6626], ["O", 0.8853, 0.829, 0.8251], ["O", 0.1704, 0.8548, 0.625], ["O", 0.4957, 0.5075, 0.6228], ["O", 0.1948, 0.0017, 0.9176], ["Si", 0.492, 0.4689, 0.9307], ["Ga", 0.4887, 0.2637, 0.6416], ["O", 0.8386, 0.6722, 0.9638], ["O", 0.7313, 0.9935, 0.8126], ["O", 0.1674, 0.6708, 0.7109], ["O", 0.5132, 0.1979, 0.8212], ["O", 0.2476, 0.2306, 0.767], ["Si", 0.555, 0.0074, 0.9017], ["Ga", 0.5338, 0.7537, 0.9369], ["O", 0.7159, 0.4561, 0.7148], ["O", 0.0203, 0.9867, 0.6198], ["O", 0.6479, 0.1637, 0.917], ["O", 0.8117, 0.1667, 0.6236], ["Ga", 0.7112, 0.6771, 0.8418], ["Ga", 0.8171, 0.6459, 0.7272], ["Ga", 0.9681, 0.3217, 0.6454], ["O", 0.299, 0.7252, 0.7705], ["O", 0.5243, 0.0036, 0.7798], ["Ga", 0.9945, 0.8224, 0.6422], ["O", 0.5221, 0.477, 0.9639], ["O", 0.1796, 0.4029, 0.9671], ["O", 0.7575, 0.7711, 0.7245], ["Ga", 0.3994, 0.027, 0.8396], ["O", 0.3256, 0.3808, 0.9251], ["O", 0.3267, 0.0364, 0.8714], ["Ga", 0.5884, 0.8974, 0.8401], ["Ga", 0.847, 0.5149, 0.9477], ["Si", 0.4946, 0.5159, 0.6563], ["O", 0.0151, 0.5507, 0.9624], ["O", 0.42, 0.8775, 0.8271], ["Ga", 0.2897, 0.0937, 0.6877], ["O", 0.7107, 0.9827, 0.7299], ["O", 0.9683, 0.4625, 0.6209], ["O", 0.9092, 0.8778, 0.6679], ["O", 0.1517, 0.1251, 0.672], ["O", 0.3188, 0.1851, 0.7197], ["Ga", 0.73, 0.814, 0.6603], ["O", 0.2748, 0.9371, 0.7569], ["O", 0.9888, 0.6682, 0.6675], ["Ga", 0.6975, 0.456, 0.889], ["O", 0.2352, 0.9418, 0.8148], ["O", 0.2031, 0.4076, 0.7974], ["O", 0.6014, 0.911, 0.9178], ["O", 0.4768, 0.4783, 0.7389]]}, "structure_after_r2scan": {"lattice_angstrom": [[9.567, 5.524, 0.0], [-9.567, 5.524, 0.0], [0.0, 0.0, 47.991]], "sites_fractional": [["Ga", 0.9989, 0.4981, 0.5838], ["Ga", 0.1648, 0.8345, 0.5857], ["Ga", 0.9977, 0.9965, 0.5823], ["Ga", 0.1616, 0.334, 0.585], ["Ga", 0.3271, 0.6592, 0.5848], ["Ga", 0.3303, 0.1687, 0.5822], ["Ga", 0.4971, 0.499, 0.5854], ["Ga", 0.6667, 0.8317, 0.5865], ["Ga", 0.4972, 0.9973, 0.5843], ["Ga", 0.6648, 0.3337, 0.5848], ["Ga", 0.8328, 0.6628, 0.5839], ["Ga", 0.8322, 0.1681, 0.5849], ["N", 0.1645, 0.6685, 0.5715], ["N", 0.3319, 0.9997, 0.5716], ["N", 0.163, 0.1674, 0.5703], ["N", 0.3304, 0.4953, 0.5709], ["N", 0.4975, 0.8284, 0.5725], ["N", 0.4997, 0.3346, 0.5708], ["N", 0.6666, 0.667, 0.5723], ["N", 0.83, 0.9991, 0.5717], ["N", 0.6632, 0.1653, 0.5716], ["N", 0.8308, 0.4969, 0.5706], ["N", 0.9986, 0.8295, 0.5705], ["N", 0.997, 0.3316, 0.5705], ["Ga", 0.1663, 0.6672, 0.5309], ["Ga", 0.333, 0.9995, 0.5307], ["Ga", 0.1662, 0.1676, 0.5302], ["Ga", 0.3328, 0.4988, 0.5307], ["Ga", 0.4998, 0.8321, 0.5313], ["Ga", 0.5007, 0.3343, 0.5305], ["Ga", 0.6667, 0.667, 0.5312], ["Ga", 0.8324, 0.9999, 0.5309], ["Ga", 0.6664, 0.167, 0.5309], ["Ga", 0.8329, 0.4995, 0.5305], ["Ga", 0.0002, 0.8324, 0.5303], ["Ga", 0.9999, 0.3329, 0.5304], ["N", 0.0, 0.5, 0.5172], ["N", 0.1667, 0.8333, 0.5172], ["N", 0.0, 0.0, 0.5172], ["N", 0.1667, 0.3333, 0.5172], ["N", 0.3333, 0.6667, 0.5172], ["N", 0.3333, 0.1667, 0.5172], ["N", 0.5, 0.5, 0.5172], ["N", 0.6667, 0.8333, 0.5172], ["N", 0.5, 0.0, 0.5172], ["N", 0.6667, 0.3333, 0.5172], ["N", 0.8333, 0.6667, 0.5172], ["N", 0.8333, 0.1667, 0.5172], ["Ga", 0.0, 0.5, 0.4764], ["Ga", 0.1667, 0.8333, 0.4764], ["Ga", 0.0, 0.0, 0.4764], ["Ga", 0.1667, 0.3333, 0.4764], ["Ga", 0.3333, 0.6667, 0.4764], ["Ga", 0.3333, 0.1667, 0.4764], ["Ga", 0.5, 0.5, 0.4764], ["Ga", 0.6667, 0.8333, 0.4764], ["Ga", 0.5, 0.0, 0.4764], ["Ga", 0.6667, 0.3333, 0.4764], ["Ga", 0.8333, 0.6667, 0.4764], ["Ga", 0.8333, 0.1667, 0.4764], ["N", 0.1667, 0.6667, 0.4631], ["N", 0.3333, 1.0, 0.4631], ["N", 0.1667, 0.1667, 0.4631], ["N", 0.3333, 0.5, 0.4631], ["N", 0.5, 0.8333, 0.4631], ["N", 0.5, 0.3333, 0.4631], ["N", 0.6667, 0.6667, 0.4631], ["N", 0.8333, 1.0, 0.4631], ["N", 0.6667, 0.1667, 0.4631], ["N", 0.8333, 0.5, 0.4631], ["N", 0.0, 0.8333, 0.4631], ["N", 1.0, 0.3333, 0.4631], ["Ga", 0.1667, 0.6667, 0.4223], ["Ga", 0.3333, 1.0, 0.4223], ["Ga", 0.1667, 0.1667, 0.4223], ["Ga", 0.3333, 0.5, 0.4223], ["Ga", 0.5, 0.8333, 0.4223], ["Ga", 0.5, 0.3333, 0.4223], ["Ga", 0.6667, 0.6667, 0.4223], ["Ga", 0.8333, 1.0, 0.4223], ["Ga", 0.6667, 0.1667, 0.4223], ["Ga", 0.8333, 0.5, 0.4223], ["Ga", 0.0, 0.8333, 0.4223], ["Ga", 1.0, 0.3333, 0.4223], ["N", 0.0, 0.5, 0.409], ["N", 0.1667, 0.8333, 0.409], ["N", 0.0, 0.0, 0.409], ["N", 0.1667, 0.3333, 0.409], ["N", 0.3333, 0.6667, 0.409], ["N", 0.3333, 0.1667, 0.409], ["N", 0.5, 0.5, 0.409], ["N", 0.6667, 0.8333, 0.409], ["N", 0.5, 0.0, 0.409], ["N", 0.6667, 0.3333, 0.409], ["N", 0.8333, 0.6667, 0.409], ["N", 0.8333, 0.1667, 0.409], ["Ga", 0.0, 0.5, 0.3682], ["Ga", 0.1667, 0.8333, 0.3682], ["Ga", 0.0, 0.0, 0.3682], ["Ga", 0.1667, 0.3333, 0.3682], ["Ga", 0.3333, 0.6667, 0.3682], ["Ga", 0.3333, 0.1667, 0.3682], ["Ga", 0.5, 0.5, 0.3682], ["Ga", 0.6667, 0.8333, 0.3682], ["Ga", 0.5, 0.0, 0.3682], ["Ga", 0.6667, 0.3333, 0.3682], ["Ga", 0.8333, 0.6667, 0.3682], ["Ga", 0.8333, 0.1667, 0.3682], ["N", 0.1667, 0.6667, 0.3548], ["N", 0.3333, 1.0, 0.3548], ["N", 0.1667, 0.1667, 0.3548], ["N", 0.3333, 0.5, 0.3548], ["N", 0.5, 0.8333, 0.3548], ["N", 0.5, 0.3333, 0.3548], ["N", 0.6667, 0.6667, 0.3548], ["N", 0.8333, 1.0, 0.3548], ["N", 0.6667, 0.1667, 0.3548], ["N", 0.8333, 0.5, 0.3548], ["N", 0.0, 0.8333, 0.3548], ["N", 1.0, 0.3333, 0.3548], ["H", 0.3333, 1.0, 0.3336], ["H", 0.1667, 0.1667, 0.3336], ["H", 0.3333, 0.5, 0.3336], ["H", 0.5, 0.8333, 0.3336], ["H", 0.6667, 0.6667, 0.3336], ["H", 0.6667, 0.1667, 0.3336], ["H", 0.8333, 0.5, 0.3336], ["H", 0.0, 0.8333, 0.3336], ["H", 1.0, 0.3333, 0.3336], ["Ga", 0.0076, 0.5033, 0.9993], ["Ga", 0.1726, 0.8304, 0.9994], ["Ga", 0.0022, 0.9994, 0.0013], ["Ga", 0.1694, 0.3411, 0.0014], ["Ga", 0.34, 0.6677, 0.9966], ["Ga", 0.3301, 0.1661, 0.9998], ["Ga", 0.5018, 0.4987, 0.9999], ["Ga", 0.6736, 0.8345, 0.0001], ["Ga", 0.502, 0.0064, 0.0014], ["Ga", 0.6689, 0.3345, 0.0018], ["Ga", 0.8356, 0.6679, 0.0031], ["Ga", 0.8318, 0.1671, 0.0], ["N", 0.1749, 0.6661, 0.013], ["N", 0.3331, 0.0009, 0.0138], ["N", 0.1655, 0.17, 0.0131], ["N", 0.3411, 0.5064, 0.0138], ["N", 0.5064, 0.8381, 0.0114], ["N", 0.4996, 0.33, 0.0132], ["N", 0.6682, 0.667, 0.0142], ["N", 0.8364, 0.0019, 0.0132], ["N", 0.6682, 0.1693, 0.0149], ["N", 0.837, 0.5013, 0.0134], ["N", 0.0065, 0.834, 0.0136], ["N", 0.9968, 0.3335, 0.0135], ["Ga", 0.1684, 0.6665, 0.0536], ["Ga", 0.333, 0.0001, 0.0541], ["Ga", 0.1667, 0.1676, 0.0541], ["Ga", 0.335, 0.5021, 0.0539], ["Ga", 0.5002, 0.8332, 0.0532], ["Ga", 0.4996, 0.3327, 0.054], ["Ga", 0.666, 0.6664, 0.0545], ["Ga", 0.8334, 0.0005, 0.0541], ["Ga", 0.6669, 0.1669, 0.0548], ["Ga", 0.8343, 0.4998, 0.0543], ["Ga", 0.0019, 0.8337, 0.0544], ["Ga", 0.999, 0.3334, 0.054], ["N", 0.0, 0.5, 0.0675], ["N", 0.1667, 0.8333, 0.0675], ["N", 0.0, 0.0, 0.0675], ["N", 0.1667, 0.3333, 0.0675], ["N", 0.3333, 0.6667, 0.0675], ["N", 0.3333, 0.1667, 0.0675], ["N", 0.5, 0.5, 0.0675], ["N", 0.6667, 0.8333, 0.0675], ["N", 0.5, 0.0, 0.0675], ["N", 0.6667, 0.3333, 0.0675], ["N", 0.8333, 0.6667, 0.0675], ["N", 0.8333, 0.1667, 0.0675], ["Ga", 0.0, 0.5, 0.1082], ["Ga", 0.1667, 0.8333, 0.1082], ["Ga", 0.0, 0.0, 0.1082], ["Ga", 0.1667, 0.3333, 0.1082], ["Ga", 0.3333, 0.6667, 0.1082], ["Ga", 0.3333, 0.1667, 0.1082], ["Ga", 0.5, 0.5, 0.1082], ["Ga", 0.6667, 0.8333, 0.1082], ["Ga", 0.5, 0.0, 0.1082], ["Ga", 0.6667, 0.3333, 0.1082], ["Ga", 0.8333, 0.6667, 0.1082], ["Ga", 0.8333, 0.1667, 0.1082], ["N", 0.1667, 0.6667, 0.1216], ["N", 0.3333, 1.0, 0.1216], ["N", 0.1667, 0.1667, 0.1216], ["N", 0.3333, 0.5, 0.1216], ["N", 0.5, 0.8333, 0.1216], ["N", 0.5, 0.3333, 0.1216], ["N", 0.6667, 0.6667, 0.1216], ["N", 0.8333, 1.0, 0.1216], ["N", 0.6667, 0.1667, 0.1216], ["N", 0.8333, 0.5, 0.1216], ["N", 0.0, 0.8333, 0.1216], ["N", 1.0, 0.3333, 0.1216], ["Ga", 0.1667, 0.6667, 0.1624], ["Ga", 0.3333, 1.0, 0.1624], ["Ga", 0.1667, 0.1667, 0.1624], ["Ga", 0.3333, 0.5, 0.1624], ["Ga", 0.5, 0.8333, 0.1624], ["Ga", 0.5, 0.3333, 0.1624], ["Ga", 0.6667, 0.6667, 0.1624], ["Ga", 0.8333, 1.0, 0.1624], ["Ga", 0.6667, 0.1667, 0.1624], ["Ga", 0.8333, 0.5, 0.1624], ["Ga", 0.0, 0.8333, 0.1624], ["Ga", 1.0, 0.3333, 0.1624], ["N", 0.0, 0.5, 0.1757], ["N", 0.1667, 0.8333, 0.1757], ["N", 0.0, 0.0, 0.1757], ["N", 0.1667, 0.3333, 0.1757], ["N", 0.3333, 0.6667, 0.1757], ["N", 0.3333, 0.1667, 0.1757], ["N", 0.5, 0.5, 0.1757], ["N", 0.6667, 0.8333, 0.1757], ["N", 0.5, 0.0, 0.1757], ["N", 0.6667, 0.3333, 0.1757], ["N", 0.8333, 0.6667, 0.1757], ["N", 0.8333, 0.1667, 0.1757], ["Ga", 0.0, 0.5, 0.2165], ["Ga", 0.1667, 0.8333, 0.2165], ["Ga", 0.0, 0.0, 0.2165], ["Ga", 0.1667, 0.3333, 0.2165], ["Ga", 0.3333, 0.6667, 0.2165], ["Ga", 0.3333, 0.1667, 0.2165], ["Ga", 0.5, 0.5, 0.2165], ["Ga", 0.6667, 0.8333, 0.2165], ["Ga", 0.5, 0.0, 0.2165], ["Ga", 0.6667, 0.3333, 0.2165], ["Ga", 0.8333, 0.6667, 0.2165], ["Ga", 0.8333, 0.1667, 0.2165], ["N", 0.1667, 0.6667, 0.2298], ["N", 0.3333, 1.0, 0.2298], ["N", 0.1667, 0.1667, 0.2298], ["N", 0.3333, 0.5, 0.2298], ["N", 0.5, 0.8333, 0.2298], ["N", 0.5, 0.3333, 0.2298], ["N", 0.6667, 0.6667, 0.2298], ["N", 0.8333, 1.0, 0.2298], ["N", 0.6667, 0.1667, 0.2298], ["N", 0.8333, 0.5, 0.2298], ["N", 0.0, 0.8333, 0.2298], ["N", 1.0, 0.3333, 0.2298], ["H", 0.3333, 1.0, 0.2511], ["H", 0.1667, 0.1667, 0.2511], ["H", 0.3333, 0.5, 0.2511], ["H", 0.5, 0.8333, 0.2511], ["H", 0.6667, 0.6667, 0.2511], ["H", 0.6667, 0.1667, 0.2511], ["H", 0.8333, 0.5, 0.2511], ["H", 0.0, 0.8333, 0.2511], ["H", 1.0, 0.3333, 0.2511], ["O", 0.6691, 0.3366, 0.8616], ["O", 0.9795, 0.9615, 0.9624], ["O", 0.0017, 0.7543, 0.7212], ["Ga", 0.8881, 0.979, 0.8068], ["Ga", 0.3012, 0.8045, 0.7351], ["O", 0.2831, 0.13, 0.9623], ["O", 0.5145, 0.2468, 0.7617], ["O", 0.233, 0.4937, 0.7391], ["O", 0.137, 0.7529, 0.9075], ["O", 0.7828, 0.1486, 0.9631], ["Si", 0.2166, 0.9152, 0.892], ["Ga", 0.1982, 0.5345, 0.7747], ["O", 0.8611, 0.6607, 0.6221], ["O", 0.1119, 0.2915, 0.6228], ["Si", 0.8272, 0.9289, 0.7335], ["Ga", 0.6951, 0.011, 0.7734], ["Si", 0.1337, 0.2485, 0.7865], ["O", 0.3796, 0.5545, 0.6666], ["Si", 0.0441, 0.1553, 0.6918], ["O", 0.7436, 0.3698, 0.8059], ["O", 0.6451, 0.1519, 0.7041], ["O", 0.2138, 0.8314, 0.962], ["O", 0.5424, 0.6255, 0.9177], ["O", 0.6567, 0.9457, 0.6754], ["Si", 0.1761, 0.3803, 0.9338], ["Si", 0.6682, 0.1798, 0.9499], ["Ga", 0.128, 0.4709, 0.7065], ["O", 0.9406, 0.3739, 0.7188], ["O", 0.9655, 0.04, 0.7165], ["O", 0.7571, 0.1993, 0.7667], ["Si", 0.0831, 0.7414, 0.6948], ["Si", 0.6112, 0.9938, 0.7051], ["Si", 0.2779, 0.6044, 0.6527], ["O", 0.1264, 0.4875, 0.6674], ["Ga", 0.8522, 0.5067, 0.6414], ["Ga", 0.3354, 0.8806, 0.7914], ["O", 0.578, 0.0125, 0.869], ["Ga", 0.9364, 0.7195, 0.8943], ["O", 0.8306, 0.366, 0.6649], ["O", 0.0083, 0.4894, 0.7736], ["O", 0.6439, 0.6329, 0.6686], ["Ga", 0.0523, 0.8261, 0.8296], ["O", 0.6769, 0.8578, 0.6255], ["O", 0.324, 0.1925, 0.6203], ["Ga", 0.3275, 0.002, 0.9448], ["O", 0.4969, 0.988, 0.6234], ["O", 0.2007, 0.8978, 0.6842], ["Ga", 0.3298, 0.9119, 0.6477], ["O", 0.27, 0.5939, 0.6195], ["O", 0.857, 0.5354, 0.9104], ["O", 0.7778, 0.6338, 0.8716], ["O", 0.3868, 0.9515, 0.912], ["O", 0.1618, 0.5052, 0.9198], ["O", 0.8277, 0.9434, 0.7682], ["O", 0.5977, 0.75, 0.8467], ["Ga", 0.5978, 0.421, 0.7457], ["O", 0.7024, 0.8165, 0.961], ["O", 0.7079, 0.3402, 0.9619], ["O", 0.9469, 0.183, 0.6715], ["Ga", 0.1498, 0.1565, 0.6343], ["Ga", 0.6107, 0.199, 0.7859], ["O", 0.5107, 0.0729, 0.9641], ["Ga", 0.1299, 0.101, 0.9378], ["O", 0.1561, 0.3045, 0.706], ["Ga", 0.1779, 0.6619, 0.9376], ["O", 0.9951, 0.6551, 0.8163], ["O", 0.4612, 0.3637, 0.6682], ["O", 0.0636, 0.1249, 0.8095], ["Ga", 0.3249, 0.121, 0.7542], ["O", 0.0727, 0.8466, 0.8694], ["Ga", 0.9314, 0.3211, 0.7552], ["O", 0.0166, 0.2252, 0.7636], ["O", 0.3672, 0.7035, 0.958], ["O", 0.6153, 0.4958, 0.8265], ["O", 0.3316, 0.7626, 0.6619], ["O", 0.8803, 0.819, 0.9171], ["O", 0.5606, 0.3964, 0.9151], ["O", 0.6577, 0.3547, 0.6233], ["Ga", 0.7755, 0.3345, 0.7006], ["O", 0.7713, 0.5602, 0.7636], ["O", 0.0634, 0.2132, 0.9286], ["Si", 0.8445, 0.8171, 0.9488], ["Ga", 0.6626, 0.0109, 0.6387], ["Si", 0.6339, 0.3616, 0.8306], ["Ga", 0.2966, 0.3566, 0.7332], ["Ga", 0.8857, 0.5397, 0.79], ["O", 0.4546, 0.8907, 0.7144], ["O", 0.417, 0.097, 0.6625], ["O", 0.8819, 0.8293, 0.8246], ["O", 0.1714, 0.8543, 0.6249], ["O", 0.4973, 0.5084, 0.6227], ["O", 0.1913, 0.0047, 0.9172], ["Si", 0.4855, 0.471, 0.9302], ["Ga", 0.4896, 0.2636, 0.6418], ["O", 0.8366, 0.6744, 0.9635], ["O", 0.7314, 0.9983, 0.8125], ["O", 0.1691, 0.6708, 0.7104], ["O", 0.5084, 0.1992, 0.8202], ["O", 0.2497, 0.2311, 0.7672], ["Si", 0.5536, 0.01, 0.9018], ["Ga", 0.5304, 0.7557, 0.937], ["O", 0.7192, 0.4566, 0.7145], ["O", 0.0231, 0.9866, 0.6197], ["O", 0.6451, 0.1675, 0.9168], ["O", 0.8119, 0.1656, 0.6235], ["Ga", 0.7068, 0.6775, 0.8406], ["Ga", 0.8203, 0.6458, 0.7275], ["Ga", 0.968, 0.3209, 0.6455], ["O", 0.2987, 0.7252, 0.7706], ["O", 0.5241, 0.0034, 0.7793], ["Ga", 0.9951, 0.8217, 0.6422], ["O", 0.5195, 0.4836, 0.9634], ["O", 0.1751, 0.4055, 0.9671], ["O", 0.7595, 0.7703, 0.7247], ["Ga", 0.392, 0.0297, 0.8385], ["O", 0.3184, 0.3783, 0.9253], ["O", 0.322, 0.0354, 0.8708], ["Ga", 0.5873, 0.9021, 0.8399], ["Ga", 0.8431, 0.5168, 0.9472], ["Si", 0.4958, 0.5159, 0.6563], ["O", 0.0108, 0.5519, 0.962], ["O", 0.4192, 0.8833, 0.8269], ["Ga", 0.2897, 0.0918, 0.6878], ["O", 0.7075, 0.9781, 0.7302], ["O", 0.9675, 0.4613, 0.6209], ["O", 0.91, 0.8773, 0.6677], ["O", 0.152, 0.1245, 0.6722], ["O", 0.3178, 0.1829, 0.7196], ["Ga", 0.7307, 0.8144, 0.6606], ["O", 0.2752, 0.9371, 0.7566], ["O", 0.9883, 0.6661, 0.6675], ["Ga", 0.6915, 0.4574, 0.8884], ["O", 0.2304, 0.9423, 0.814], ["O", 0.208, 0.4091, 0.7976], ["O", 0.6001, 0.9157, 0.9188], ["O", 0.4785, 0.4775, 0.7377]]}, "definitions": "The barrier for holes is the channel's valence edge less the insulator's, and that for electrons is the insulator's conduction edge less the channel's. By our own rule, the glass's valence edge passes over one filled level for every 20 anions, which in oxides usually puts it 0.2 to 0.7 eV under the highest, and with nitrogen can put it further. Its conduction edge passes over up to as many empty levels that are spread over fewer than ten atoms.", "run_times": ["r²SCAN and HSE06 on the channel's crystal (4 atoms): 11 s on 16 vCPUs (Intel Xeon).", "melt, quench and vibrations of the glass with PET-MAD, 6 runs (122 atoms): 1,129 to 1,487 s each on 4 vCPUs (Intel Xeon).", "r²SCAN relaxation of the glass in the DFT code, 6 runs (122 atoms): 143 to 1,063 s each on 16 vCPUs (AMD EPYC, Intel Xeon).", "levels of the glass in the DFT code, once with HSE06 and twice with dielectric-dependent PBE0, 6 runs (122 atoms): 358 to 1,308 s each on 16 vCPUs (AMD EPYC, Intel Xeon).", "melt and quench of the insulator on the channel with PET-MAD, 10 runs (304 atoms): 1,395 to 2,077 s each on 16 vCPUs (AMD EPYC).", "r²SCAN relaxation of the stack in the DFT code, 10 runs (394 atoms): 307 to 1,203 s each on 16 vCPUs (AMD EPYC, Intel Xeon)."]}